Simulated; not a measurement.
{"formula": "NbP", "space_group": "I4_1md", "property": "surface energy and work function", "of": {"face": "(1 0 3)", "terminations": ["Nb, with NbP at 0.63 Å beneath it as cut", "P, with NbP at 0.63 Å beneath it as cut"]}, "method": {"name": "r²SCAN on a slab", "program": "dft", "known_error": "In our r²SCAN tests, work functions were 0.2 eV too low on average and up to 0.7 (37 faces of 16 crystals), and five elements' mean surface energies within 21% of measurement; compounds' are untested."}, "notes": ["The surface stress is rough: in our test on one face of a metal, it went from 0.8 to 1.9 N/m with the mesh and the thickness.", "The cut breaks 19.7 Nb–Nb (3.31 to 3.34 Å) and 19.7 Nb–P (2.54 to 2.55 Å) bonds per nm², for the two new faces together.", "The slab's two sides differ, so its energy and stress are their means, and any pair of numbers is in the order of the terminations.", "The slab is bare and stoichiometric. A learned potential (PET-OMat) chose its cut and starting positions, from which r²SCAN relaxed it, with its middle held. A reconstruction may have been missed, and no other thickness was tried."], "caution": "The crystal's structure or ground state is in some doubt; see the notes after the results.", "values": {"mean_surface_energy_J_per_m2": 2.3, "work_function_eV": [3.8, 4.92], "mean_tensile_surface_stress_averaged_over_directions_N_per_m": 1.2, "outer_atoms_move_out_from_slab_middle_A": [{"Nb": -0.18}, {"P": -0.06}]}, "structure": {"cell": {"a": 3.34, "c": 11.448}, "sites": [["Nb", "4a", 0, 0, 0], ["P", "4a", 0, 0, 0.4171]], "relaxed_in": "r²SCAN", "starting_structure": "a calculated one from the Materials Project", "slab": {"atoms": 24, "thickness_A": 15.1, "surface_cell": {"a": 3.34, "b": 7.79, "gamma": 102.4}}}, "ground_state": {"method": "r²SCAN", "program": "dft", "energy_above_hull_meV_per_atom": 0, "magnetic_order": "none"}, "notes_on_the_results": {"notes": ["The remaining notes are on the crystal's structure and ground state.", "The ground state's bands, in r²SCAN, touch or overlap only slightly, and that functional can close a real gap."]}, "run_times": {"this_property": ["The learned potential PET-OMat, first guess at the structure, which DFT may not use (4 atoms): 7 s on 4 vCPUs (Intel Xeon).", "The learned potential PET-OMat, screening and relaxations of candidate slabs, 3 runs (at most 112 atoms): from 34 s (1 face) to 1.7 min (12 faces) on 16 vCPUs, summing to 3.0 min.", "r²SCAN relaxation in a fixed cell, 4 runs (cell with vacuum): from 80 s (12 atoms, 121 k-points, 6 steps) to 34 min (40 atoms, 36 k-points, 19 steps) on 16 vCPUs, summing to 39 min.", "r²SCAN single point, 5 runs: from 17 s (12 atoms, 289 k-points, cell with vacuum) to 1.9 min (40 atoms, 81 k-points, cell with vacuum) on 16 vCPUs, summing to 4.6 min.", "r²SCAN single point, 3 runs (4 atoms): from 51 s (3,094 k-points) to 61 s (3,468 k-points) on 4 vCPUs, summing to 2.9 min.", "Together these used 13 vCPU-hours.", "These runs were for 4 cuts of its faces together."]}}